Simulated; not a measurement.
{"formula": "CaNi2Cu4", "space_group": "I4/mmm", "property": "relaxed structure and formation energy", "method": {"name": "r²SCAN", "program": "dft", "known_error": "On alloys and other crystals with few anions or none in our tests, it missed measured formation enthalpies by 0.05 eV per atom and volumes by 1.5% on average. Its competing phases and elements may have used any of our builds. Put on one zero, their energies agreed within 0.13 meV per atom in nine of ten, but about one magnetic run in fifty ended in another state."}, "notes": ["A learned potential took the relaxation's first steps, and DFT finished it. No distortion of lower symmetry was looked for, except any that an order of spins or orbitals brings, so the crystal may be unstable against one.", "The hull is built from a list of measured and predicted phases of these elements, in the same method. Most of those were relaxed by a learned potential and then loosely by DFT, which in a few left the potential's cell as it was.", "In our tests the cohesive energies of 22 transition metals missed by 0.4 eV per atom on average, and a compound carries its elements' errors in proportion.", "The states at the Fermi level are averaged over about 0.1 eV.", "The formation energy is relative to fcc Ca, ferromagnetic fcc Ni and fcc Cu.", "Our list of phases has no other structure of this formula, so none was compared."], "structure": {"cell": {"a": 6.218, "c": 4.806}, "sites": [["Ca", "2a", 0, 0, 0], ["Ni", "4d", 0, 0.5, 0.25], ["Cu", "8h", 0.3044, 0.3044, 0]], "relaxed_in": "r²SCAN", "before_relaxation": {"source": "a calculated one from the Alexandria database", "space_group": "I4/mmm", "cell": {"a": 6.294, "c": 4.877}, "sites": [["Ca", "2a", 0, 0, 0], ["Ni", "4d", 0, 0.5, 0.25], ["Cu", "8h", 0.3045, 0.3045, 0]]}}, "values": {"formation_energy_eV_per_atom": -0.023, "energy_above_hull_meV_per_atom": 77, "cohesive_energy_eV_per_atom": 3.87, "band_gap_eV": 0.0, "states_at_fermi_level_per_eV_per_atom": 0.51, "unenhanced_sommerfeld_coefficient_mJ_per_K2_per_mol_of_atoms": 1.2, "density_g_per_cm3": 7.36, "volume_Å3_per_atom": 13.27, "magnetic_order": "none", "dimensions_of_bonding": 3, "is_polar": false, "nearest_neighbours_Å": {"Ni–Ni": 2.4, "Cu–Cu": 2.43, "Ca–Cu": 2.68}, "neighbours": {"Ca": "12 Cu (4 at 2.68 and 8 at 2.95 Å)", "Ni": "2 Ni at 2.40 Å and 8 Cu at 2.55 Å", "Cu": "4 Cu (2 at 2.43 and 2 at 2.59 Å), 4 Ni at 2.55 Å and 3 Ca (1 at 2.68 and 2 at 2.95 Å)"}, "shortest_distances_of_other_pairs_Å": {"Ca–Ni": 3.33}, "lowest_mixture_of_other_formulas": [{"formula": "CaNiCu4", "space_group": "P-6m2", "share_of_atoms": 0.857, "formation_energy_eV_per_atom": -0.116, "structure_is_by_analogy": true}, {"formula": "Ni", "share_of_atoms": 0.143}], "energy_above_that_mixture_meV_per_atom": 77}, "notes_on_the_results": {"notes": ["No lower state came from starting with parallel or opposed spins. The first, coarse run had moments, which died in the relaxation."]}, "run_times": {"relaxation_and_ground_state": ["The learned potential PET-OMat, first guess at the structure, which DFT may not use (7 atoms): 8 s on 4 vCPUs (AMD EPYC).", "r²SCAN single point, 11 runs: from 6 s (7 atoms, 320 k-points, light settings) to 33 s (14 atoms, 160 k-points, spin-polarised, light settings) on 4 vCPUs (AMD EPYC), summing to 2.6 min.", "r²SCAN single point (14 atoms, 180 k-points, spin-polarised, light settings): 12 s on 16 vCPUs (AMD EPYC).", "r²SCAN relaxation, 3 runs (7 atoms): from 10 s (11×11×11 k-mesh, 4 steps) to 13 s (8×8×8 k-mesh, spin-polarised, 5 steps) on 16 vCPUs, summing to 34 s.", "r²SCAN single point with band energies (7 atoms, 8×8×8 k-mesh, bands at 248 k-points): 20 s on 4 vCPUs (AMD EPYC).", "Together these used 24 vCPU-minutes."]}}